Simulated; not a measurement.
{"fragment": "Si2Cl6", "formula": "Si2Cl6", "covered_by": "PF3*, 2 in the cell, or 1.9 a nm²", "face": "δ-Ni₂Si(100)", "about": "Part of a network of reactions for the thermal atomic layer deposition of Ni2Si on itself. The slab was cut from the crystal at rev-vdW-DF2's lattice (a = 5.016, b = 3.715, c = 7.040 Å), and is 6.9 Å thick, with its lowest 44% of atoms held and Ni outermost. In rev-vdW-DF2 it had the lowest surface energy, by only 1 to 3%, of 57 endings of 9 low-index faces that aren't polar, each in its smallest cell, at chemical potentials midway between those of the film's equilibria with its two neighbouring solids. In rev-vdW-DF2's tests of this slab with Cl, CO and an adatom, a finer k-mesh than the energies' moved an energy of adsorption by up to 0.007 eV (0.5%), a wider cell (where the site was the same) by 0.009 eV (0.7%), and more held layers by 0.07 eV (5.0%), where the percentages are of those energies' mean size. The film is taken to be this form of the crystal, though it may grow in another, or be amorphous.", "method": "Plane-wave PAW DFT in our DFT code. rev-vdW-DF2 made the structures and vibrations, from starts that learned potentials proposed, and r²SCAN+rVV10, optB88-vdW and RPBE are single points on those structures. optB88-vdW is close kin to rev-vdW-DF2, so their agreement shows little. RPBE has no dispersion, so it binds large fragments too weakly, to the slab and to each other. A star marks what is adsorbed. Energies are electronic, with no zero-point energy unless they say so. PET-MAD ran with D3 dispersion. The slab is Ni48Si24, with its lowest 32 atoms held, in a cell of 1.05 nm² by 27.5 Å, with a dipole correction. Its k-mesh is 2×2 shifted for structures and 3×3 for energies, which are extrapolated from a Gaussian smearing of 0.2 eV. Each energy had a search for lower electronic states. rev-vdW-DF2's also tested for a magnet, and the other methods have spin only where it found one. In a bond or a structure the slab's atoms are marked (s) and the layer's (l), and z is from the slab's highest atom under the layer alone. Atoms count as bonded within 1.22 times the sum of their covalent radii plus 0.1 Å, and hollows of different stacking aren't told apart. Wavenumbers are with the slab held still, so by the reduced mass the stretch of a bond to one of its atoms is too low, by up to about half where that atom is much the lighter. The layer is held still too, so the stretch of a heavy atom's bond to one of its light atoms can be several times too low. The layer's copies are spectators, and whatever the equation names is added to them. Every structure has that same count, which stay whole on the slab but are arranged anew, and its energy is taken against the layer alone, as its own search arranged it, which needn't be the lowest way. What is added can squeeze the spectators into the rest of a small cell, which can cost more than on a wide face at this coverage. Only a metal atom that is added, bare or in a complex, may bond to spectators, and not if one of its ligands is their like. Any other bond to one counts as another species, and so as another step. Whether such a layer would form, or last at a process's temperature, isn't tested here.", "the_layer_alone_in_rev-vdW-DF2": {"copies_by_their_bonds": {"P to 1 Ni": 2}}, "known_errors": ["Against 9 binding energies of H, O and small molecules on Ru, Rh and Ir, derived from measurements, the mean absolute error was 0.33 eV (29% of the mean size) in rev-vdW-DF2, 0.49 (43%) in r²SCAN+rVV10, 0.33 (29%) in optB88-vdW and 0.29 (25%) in RPBE. In rev-vdW-DF2, all of them were too strong. RPBE's error is mostly that of NH₃ and two alkanes, which it binds too weakly or not at all. In rev-vdW-DF2, 7 differences between them of over 0.2 eV (0.61 on average) were 25% off, and 100% had the right sign. So rev-vdW-DF2 missed our pass mark (0.2 eV and 25%, with differences under 50% off and 85% right in sign). Trends between faces are barely tested. No measured case had a halogen, a precursor or a large ligand, or was on Mo or a compound.", "That check is of clean faces. Among spectators only two values were checked, water's binding among O on Ru and CO's barrier to burning among O on Rh (with 0.44 of a layer, against the measured 0.5), and the mean absolute error was 0.18 eV (20% of the mean size) in rev-vdW-DF2, 0.33 (37%) in r²SCAN+rVV10, 0.18 (21%) in optB88-vdW and 0.27 (30%) in RPBE. These are too few for a pass.", "A lower arrangement may exist. A fragment that is no step's reactant has seldom had such a start.", "Of 161 random states and tops on covered faces, a search twice as long from another seed found one lower by over 0.1 eV for 29 (18%), by 1.12 eV at most, and only a higher one for 25. It found one for 1 of the 2 that had none.", "In 14 random cases with no spin in the narrower cells, VASP's r²SCAN+rVV10 gave the saddles' heights over their two ends within 0.008 eV of this program's on average (1.0% of their mean size), and 0.04 eV at worst."], "search": "The learned potential PET-MAD relaxed 56 starts, and then 32 changes to the lowest. The starts brought the free molecule down onto the layer or into a hole in it, or took its poses from the clean face, so a lower form may lie behind a barrier. Another learned potential relaxed the lowest again. DFT relaxed 6 of the proposed structures.", "reaction": "Si2Cl6(g) → Si2Cl6*", "its_energy_eV": {"covered": {"rev-vdW-DF2": -1.16, "r²SCAN+rVV10": -1.45, "optB88-vdW": -1.32, "RPBE": 0.84, "range": "2.29 eV, 192% of their mean size (0.29 eV without RPBE)", "signs": "differ, but only by RPBE's"}, "clean": {"rev-vdW-DF2": -1.1, "r²SCAN+rVV10": -1.34, "optB88-vdW": -1.19, "RPBE": 0.27}}, "rise_from_the_clean_face_eV": {"rev-vdW-DF2": -0.05, "r²SCAN+rVV10": -0.11, "optB88-vdW": -0.13, "RPBE": 0.57, "range": "0.70 eV, 326% of their mean size (0.08 eV without RPBE)", "signs": "differ, but only by RPBE's"}, "in_rev-vdW-DF2": {"bonded": "Cl to 1 Ni (×3)", "bonded_on_the_clean_face": "Cl to 1 Ni (×2)", "bonds_to_the_slab_Å": {"Cl1–Ni(s)": [2.31], "Cl3–Ni(s)": [2.52], "Cl6–Ni(s)": [2.29]}, "own_bonds_Å": {"Cl1–Si2": 2.1, "Si2–Cl3": 2.06, "Si2–Cl4": 2.04, "Si2–Si5": 2.35, "Si5–Cl6": 2.09, "Si5–Cl7": 2.04, "Si5–Cl8": 2.04}, "bader_charge_e": 0.03, "bader_charges_e": {"Cl1": -0.69, "Si2": 2.08, "Cl3": -0.69, "Cl4": -0.7, "Si5": 2.14, "Cl6": -0.69, "Cl7": -0.7, "Cl8": -0.71}, "work_function_eV": {"the_layer_alone": 5.33, "with_it": 4.51}, "wavenumbers_cm-1": "27 37 43 52 73 81 83 100 109 128 141 147 165 194 199 212 214 314 407 504 523 559 582 591", "to_the_nearest_spectators_Å": ["Cl6–F(l) 2.89", "Si2–F(l) 3.25"], "structure_Å": "Cl1 0.00 0.00 2.26; Si2 1.68 0.84 3.18; Cl3 2.37 2.38 1.99; Cl4 1.15 1.55 5.02; Si5 3.33 -0.83 3.34; Cl6 2.58 -2.44 2.23; Cl7 3.52 -1.47 5.27; Cl8 5.12 -0.22 2.61; Ni(s) 0.18 0.24 -0.03; Ni(s) 1.97 2.12 -0.48; Ni(s) 2.87 -2.27 -0.03; F(l) 3.84 -5.02 2.62; F(l) -0.56 3.10 2.52"}, "run_times": ["a search for a fragment's layers with the learned potential PET-MAD (120 atoms): 4,139 s on 16 vCPUs (AMD EPYC).", "anneals by molecular dynamics, and relaxations with a learned potential, and not DFT (80 atoms): 121 s on one shared H100.", "relaxations with a learned potential, and not DFT, 2 runs (80 to 88 atoms): 2 s each on one shared H100.", "rev-vdW-DF2 relaxation of a slab in our DFT code, 11 runs (80 to 88 atoms): 70 to 378 s each on 16 vCPUs (AMD EPYC, Intel Xeon).", "rev-vdW-DF2 single point on a slab in our DFT code, with a search for lower electronic states, 5 runs (80 to 88 atoms): 50 to 614 s each on 16 vCPUs (AMD EPYC, Intel Xeon).", "a search for a fragment's poses with the learned potential PET-MAD (80 atoms): 563 s on 16 vCPUs (AMD EPYC).", "a search for a fragment's poses among spectators with the learned potential PET-MAD (88 atoms): 377 s on 16 vCPUs (AMD EPYC).", "r²SCAN+rVV10 single point on a slab in our DFT code, with a search for lower electronic states, 2 runs (80 to 88 atoms): 321 to 651 s each on 16 vCPUs (AMD EPYC, Intel Xeon).", "optB88-vdW single point on a slab in our DFT code, with a search for lower electronic states, 2 runs (80 to 88 atoms): 51 to 65 s each on 16 vCPUs (AMD EPYC).", "RPBE single point on a slab in our DFT code, with a search for lower electronic states, 2 runs (80 to 88 atoms): 46 to 53 s each on 16 vCPUs (AMD EPYC).", "rev-vdW-DF2 force constants of an adsorbate by finite differences in our DFT code, 2 runs (88 atoms): 414 to 1,311 s each on 16 vCPUs (AMD EPYC, Intel Xeon)."]}